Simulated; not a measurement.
{"formula": "KLi2AgBr4", "space_group": "I-42m", "property": "spin–orbit splittings at the band edges", "method": {"name": "r²SCAN with spin–orbit coupling", "program": "dft", "known_error": "In our tests on 11 semiconductors with no atom heavier than tellurium, r²SCAN's split-off energies were typically 5% under the measured ones (in Carrier and Wei, arXiv:cond-mat/0403409), while its gaps are usually too narrow, and its spin splittings have had only one test against measurement (Sakano et al., arXiv:1205.3005)."}, "notes": ["The bands, and so the gap, were made self-consistent with spin–orbit coupling, with no atom moved.", "The remaining notes are on the crystal's structure and ground state.", "r²SCAN+rVV10 puts Cu's and Ag's filled d levels too high, so such a compound's gap is typically 1 to 2 eV too narrow, and can close."], "caution": "The crystal's structure or ground state is in some doubt; see the notes after the results.", "values": {"r²SCAN_gap_without_the_coupling_eV": 3.66, "r²SCAN_gap_with_the_coupling_eV": 3.59, "valence_top_at": "Γ", "conduction_bottom_at": "Γ", "valence_spin_splitting_meV": 0, "valence_spin_splitting_coefficient_α_eV_Å": "under 0.05", "conduction_spin_splitting_meV": 0, "conduction_spin_splitting_coefficient_α_eV_Å": "under 0.05"}, "structure": {"cell": {"a": 6.306, "c": 12.249}, "sites": [["K", "2a", 0, 0, 0], ["Li", "4d", 0, 0.5, 0.25], ["Ag", "2b", 0, 0, 0.5], ["Br", "8i", 0.2203, 0.2203, 0.3493]], "relaxed_in": "r²SCAN+rVV10", "starting_structure": "a calculated one from the Alexandria database"}, "ground_state": {"method": "r²SCAN+rVV10", "program": "dft", "energy_above_hull_meV_per_atom": 90, "magnetic_order": "none"}, "notes_on_the_results": {"notes": ["Without the coupling, neither edge is a threefold level that lies clear of the other bands, so no split-off energy is given.", "Spins at the valence edge: the band's two branches lie within 1 meV of each other. Near Γ they have no splitting that is linear in k, or one with a coefficient under 0.05 eV Å. The fit gives about 0.037, which is too small to be resolved here.", "Spins at the conduction edge: the band's two branches lie within 1 meV of each other. Near Γ they have no splitting that is linear in k, or one with a coefficient under 0.05 eV Å. The fit gives about 0.010, which is too small to be resolved here.", "The remaining notes are on the crystal's structure and ground state.", "Started from a learned potential's guess instead, DFT relaxes the crystal into another form, with space group I-42m and 27.03 Å³ per atom, which is 21 meV per atom lower, and which the energy above the hull doesn't count."]}, "run_times": {"this_property": ["r²SCAN single point, 2 runs (8 atoms): 8 s (147 k-points) and 9 s (36 k-points) on 4 vCPUs (Intel Xeon).", "r²SCAN single point with band energies, 2 runs (8 atoms, 36 k-points): 14 s (bands at 14 k-points) and 16 s (bands at 50 k-points) on 4 vCPUs (Intel Xeon).", "r²SCAN+SOC single point with band energies (8 atoms, 36 k-points, with a search for the band edges over many further k-points): 20 s on 16 vCPUs (Intel Xeon).", "Together these used 8.5 vCPU-minutes."]}}